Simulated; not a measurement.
{"kind": "the pinning of a ferroelectric domain wall by a point defect", "material": "GaN", "phase": "wurtzite (P6₃mc), whose non-polar parent has flat hexagonal layers. That phase is assumed, and needn't be the stable one, nor switch in practice", "condition": "on its own relaxed lattice", "wall": "180° wall on (10-10), the zigzag inversion boundary IDB*", "defect": "a vacancy of Ga, with a charge of −3", "site": "at (0.333, 0.667, 0) of the non-polar parent's cell", "method": "Plane-wave PAW DFT at 0 K, with no applied field and no zero-point energy, in our DFT code, whose builds are named with the runs below. The main method is r²SCAN+rVV10, on whose forces the structures were relaxed. The periodic cell has 216 sites and two walls, and is 25 Å long. Its vectors are held at the clean cell's, midway through a step. The defect repeats every 9.5 Å along the wall, one to 99 Å², and every energy is for that area. A uniform background balances its charge, with no correction. Its images make a charged sheet, whose field can attract a wall that is more polarisable than a domain. One wall was put at 4 places, 2.8 Å apart. At each, the defect began on its own site, wherever the switching had carried that, and its diffusion wasn't searched. Deep in a domain the defect lies 7.3 Å or more from either wall. Each time DFT relaxed it, the learned potential PET-MAD then relaxed 11 shaken copies, and DFT tried the lowest other forms that it found, and those from the wall's other places, if any. A wall's stated distance leaves out any slide or lean of under a fifth of a step. At its lowest place, the host's moves and any empty site count from a clean cell whose wall lies only about there, which can shift them by 0.1 Å or more. A climbing elastic band joins each place to the next. It began on the clean wall's path, and on another too where PET-MAD found a lower one from other orders of the moving rows. The wall was held flat, so that all the rows of atoms in one plane reverse together, and PET-MAD proposed the band's steps. A wall that moves row by row meets lower barriers. The values in r²SCAN, PBEsol, LDA and HSE06 are single points on the main method's structures, stretched to each one's own lattice, which tend to agree better than separate relaxations would. Our DFT code's energies are on a shifted 2×2×1 k-mesh, at a cutoff of 540 eV (510 in HSE06). Its search for lower electronic states was on for each of those points, which were closed shells, without spin.", "numerical_checks": "For 55 cases in AlN, GaN and ZnO, a cell of 1.5 or 2 times the area, with longer columns, changed 54 bindings by 0.012 eV on average (7% of their mean size, and 0.15 eV at most, though some under 0.04 eV rose by half or more), and one by 0.22 eV, or 46% (GaN's N vacancy with a charge of +3, which took another form in the wider cell). But the barrier through the defect, less the clean wall's, fell in 46 of the 47 that have one, on average by about 100% of its mean size, and in nine enough to change its sign. For three defects in PbTiO₃, at 2.25 times the area, those two changes were 27% and 87%. For six at HfO₂'s Pbca wall, at twice the area, they were 7% and 104%, and for a charged vacancy the second changed sign. At another of HfO₂'s (010) walls three bindings fell by 8 to 38%, most for a charged vacancy that had held the wall partway through a step. So barriers, and such bindings, hold only for the cell that is named. Other walls of fluorites, and the niobates, hadn't been compared so. In 16 cases VASP's bindings on the same structures differed by 4% on average. Three times as many shaken copies changed none of 15 defects in AlN, HfO₂ and PbTiO₃ by over 1 meV, but shakes can miss a lower form altogether. Only fluorites can have had such starts, and the method says if they did. ", "series": ["The 180° wall on (10-10), the zigzag inversion boundary IDB*, in GaN, on its own relaxed lattice, with a defect at (0.333, 0.667, 0) of the non-polar parent's cell, in a supercell of 216 sites, changing the defect"], "lab_check": "No measured barrier or binding energy was found, nor any directly measured wall energy, so those are unchecked. The main method met five of six marks on walls' structure and gap, which were set beforehand. At GaN's (10-10) wall one domain's Ga layers lie 7.5 pm along c from the other's N layers, against a measured 8 ± 1 (7% less), and the wall expands by 4.7 pm, against 0 ± 4, which is the miss (1.7% of the planes' spacing; Labat et al., doi:10.1021/acsnano.5b03857). That plane is lower than (11-20), as is seen. The gap there is unchanged within 0.4%, where luminescence suggests a fall of 0.55% (arXiv:1607.04036). That met its mark only barely, so small changes of a gap shouldn't be trusted. In GaN with 31% Sc, the steps between facing columns are 2% larger for the metals, and 15% smaller for N, than those imaged in a film that its authors modelled at that share (arXiv:2312.08645).", "frame": "The wall lies in the xy plane, with the domain A above it and B below, and a step moves it upwards, so that B grows. From the non-polar parent, A's cations are shifted against its anions towards +x, and B's towards −x, and at a 90° wall both towards +z as well. A row is a line of atoms along x.", "meanings": "The binding energy is how far the lowest of the wall's places lies below the defect deep in the domain that it prefers. It's about zero or negative for a defect that repels the wall. The highest climb is the largest rise from any place to a later one as the wall passes, where steps beyond those calculated are taken to have the clean barrier.", "binding_energy_eV": {"r²SCAN+rVV10": 0.64, "r²SCAN": 0.616, "PBEsol": 0.614, "LDA": 0.64, "HSE06": 0.619}, "energy_deep_in_B_less_that_deep_in_A_eV": {"r²SCAN+rVV10": 0.0, "r²SCAN": 0.0, "PBEsol": 0.0, "LDA": 0.0, "HSE06": 0.0}, "clean_wall's_barrier_eV": {"r²SCAN+rVV10": 3.439, "r²SCAN": 3.418, "PBEsol": 3.305, "LDA": 3.459, "HSE06": 3.425}, "barrier_of_the_step_through_the_defect_upwards_and_downwards_eV": {"r²SCAN+rVV10": [3.022, 2.054], "r²SCAN": [3.009, 2.056], "PBEsol": [2.909, 1.986], "LDA": [3.022, 2.055], "HSE06": [3.022, 2.053]}, "highest_climb_to_pass_the_defect_upwards_and_downwards_eV": {"r²SCAN+rVV10": [4.133, 4.202], "r²SCAN": [4.09, 4.161], "PBEsol": [3.969, 4.018], "LDA": [4.151, 4.213], "HSE06": [4.107, 4.181]}, "agreement": "The methods agree on the sign of the defect's binding energy to the wall, and span 4% of the largest value. The methods agree on the sign of the barrier of the step through the defect, as the mean of its two directions, less the clean wall's, and span 7% of the largest value. The methods agree on the sign of the highest climb to pass the defect, in the harder direction, less the clean wall's barrier, and span 6% of the largest value.", "as_the_wall_passes": {"states": ["defect deep in A", "wall 3.7 Å below the defect", "top of band 1", "wall 0.9 Å below the defect", "top of band 2", "wall 1.8 Å above the defect", "top of band 3", "wall 4.6 Å above the defect", "defect deep in B"], "energies_eV": {"r²SCAN+rVV10": [0.0, -0.108, 3.562, -0.64, 2.382, 0.328, 3.492, 0.048, 0.0], "r²SCAN": [0.0, -0.11, 3.545, -0.616, 2.393, 0.337, 3.474, 0.048, 0.0], "PBEsol": [0.0, -0.098, 3.405, -0.614, 2.296, 0.31, 3.355, 0.044, 0.0], "LDA": [0.0, -0.104, 3.574, -0.64, 2.383, 0.328, 3.511, 0.047, 0.0], "HSE06": [0.0, -0.111, 3.561, -0.619, 2.403, 0.349, 3.487, 0.049, 0.0]}}, "in_r²SCAN+rVV10": {"clean_wall_energy_mJ_per_m2": 343, "single_domain": {"lattice_Å": {"a": 3.177, "c": 5.174}, "change_of_polarisation_as_the_wall_passes_by_Berry_phases_µC_per_cm2": 268.4}, "deep_in_A": {"a vacancy of Ga": {"distances_of_the_nearest_counter_ions_from_the_empty_site_Å": [2.08, 2.11, 2.11, 2.17, 3.29]}, "furthest_move_of_a_host_atom": "N, by 0.23 Å"}, "deep_in_B": {"a vacancy of Ga": {"distances_of_the_nearest_counter_ions_from_the_empty_site_Å": [2.08, 2.1, 2.11, 2.17, 3.29]}, "furthest_move_of_a_host_atom": "N, by 0.22 Å"}, "at_the_lowest_of_the_wall's_places": {"a vacancy of Ga": {"distances_of_the_nearest_counter_ions_from_the_empty_site_Å": [2.02, 2.02, 2.08, 2.58, 3.31]}, "furthest_move_of_a_host_atom": "N, by 0.62 Å"}}, "from_the_last_filled_level_to_the_first_empty_one_on_the_k-mesh_deep_in_A_deep_in_B_and_at_the_lowest_place_eV": {"about": "The charged sheet bends the bands across this cell, which can narrow these by 1 eV or more, and in a squat cell its images can widen them. So they're neither the crystal's gap nor a lone defect's level.", "r²SCAN+rVV10": [1.36, 1.36, 1.49], "HSE06": [2.15, 2.16, 2.3], "with_the_walls_and_no_defect": {"r²SCAN+rVV10": 3.28, "HSE06": 4.11}}, "structure_in_r²SCAN+rVV10": {"about": "The atoms within 3.9 Å of the defect at the lowest of the wall's places, in Å from it.", "atoms": ["N -0.654 -1.664 0.940", "N -0.654 1.665 0.940", "N -0.052 0.000 -2.076", "Ga 1.792 0.000 -1.841", "N 2.581 0.000 -0.149", "Ga -2.510 -1.544 0.838", "Ga -2.510 1.545 0.838", "Ga 0.009 -1.572 2.655", "Ga 0.009 1.573 2.655", "Ga -0.018 -3.121 0.012", "Ga -0.018 3.122 0.012", "Ga 2.593 -1.583 0.846", "Ga 2.593 1.583 0.846", "Ga -0.692 -1.562 -2.792", "Ga -0.692 1.562 -2.792", "N -3.314 0.000 0.025", "N -0.607 0.000 3.656", "N 1.972 -1.585 2.718", "N 1.972 1.586 2.718", "N -0.078 -3.181 -1.959", "N -0.078 3.182 -1.959", "N 1.980 -3.181 -0.019", "N 1.980 3.182 -0.019", "Ga -3.259 0.000 -1.886"]}, "run_times": ["r²SCAN+rVV10 relaxation of the unit cell in our DFT code, with starts or steps proposed by the learned potential PET-MAD, and its Berry phases (4 atoms): 25 s on 8 vCPUs (AMD EPYC).", "r²SCAN+rVV10 relaxations and elastic bands of a clean wall in our DFT code, with starts or steps proposed by the learned potential PET-MAD (36 atoms): 317 s on 8 vCPUs (AMD EPYC).", "r²SCAN+rVV10 single points in our DFT code, with a search for lower electronic states (36 atoms): 57 s on 8 vCPUs (AMD EPYC).", "r²SCAN+rVV10 relaxations and elastic bands of the clean wall in the defect's cell, in our DFT code, with starts or steps proposed by the learned potential PET-MAD (216 atoms): 1,372 s on 32 vCPUs (AMD EPYC).", "r²SCAN+rVV10 relaxations of the defect with the wall at one place, in our DFT code, with starts or steps proposed by the learned potential PET-MAD, 6 runs (215 atoms): 145 to 198 s each on 16 vCPUs (AMD EPYC).", "r²SCAN+rVV10 relaxations in our DFT code, where the defect's forms at the wall's places differed, from each other's (215 atoms): 607 s on 16 vCPUs (AMD EPYC).", "r²SCAN+rVV10 elastic bands of one step of the wall, in our DFT code, with starts or steps proposed by the learned potential PET-MAD, 3 runs (215 atoms): 1,312 to 2,536 s each on 16 vCPUs (AMD EPYC).", "r²SCAN+rVV10 single points in our DFT code, with a search for lower electronic states, 2 runs (215 to 216 atoms): 288 to 468 s each on 16 vCPUs (AMD EPYC).", "r²SCAN relaxation of the unit cell in our DFT code, with starts or steps proposed by the learned potential PET-MAD, and its Berry phases (4 atoms): 25 s on 8 vCPUs (AMD EPYC).", "r²SCAN single points in our DFT code, with a search for lower electronic states, 2 runs (215 to 216 atoms): 179 to 434 s each on 16 vCPUs (AMD EPYC).", "PBEsol relaxation of the unit cell in our DFT code, with starts or steps proposed by the learned potential PET-MAD, and its Berry phases (4 atoms): 22 s on 8 vCPUs (AMD EPYC).", "PBEsol single points in our DFT code, with a search for lower electronic states, 2 runs (215 to 216 atoms): 154 to 350 s each on 16 vCPUs (AMD EPYC).", "LDA relaxation of the unit cell in our DFT code, with starts or steps proposed by the learned potential PET-MAD, and its Berry phases (4 atoms): 28 s on 8 vCPUs (AMD EPYC).", "LDA single points in our DFT code, with a search for lower electronic states, 2 runs (215 to 216 atoms): 149 to 323 s each on 16 vCPUs (AMD EPYC).", "HSE06 relaxation of the unit cell in our DFT code, with starts or steps proposed by the learned potential PET-MAD (4 atoms): 28 s on 8 vCPUs (AMD EPYC).", "HSE06 single points in our DFT code, with a search for lower electronic states, 2 runs (215 to 216 atoms): 109 to 209 s each on one H200."]}